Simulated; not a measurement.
{"material": "amorphous Y₀.₈Sr₀.₂O₁.₂N₀.₁₃ on SiGe₃", "family": "amorphous insulators on silicon, germanium and other cubic channels", "design": {"channel": "SiGe3", "host": "Y", "guest": "Sr", "share": 0.2, "nitrogen": 0.1}, "what": "one cell of amorphous Y₀.₈Sr₀.₂O₁.₂N₀.₁₃", "formula": "Sr9Y36N6O54", "method": "Quenched from the melt with the learned potential PET-MAD, which also gave the vibrations, and relaxed with its cell in r²SCAN (our DFT code). The gap with vibrations is from one snapshot, so its difference from the gap at rest is noisy. A gap is at Γ. It passes over one filled level for every 20 anions, and up to as many empty ones that are spread over fewer than ten atoms. The optical permittivity is from r²SCAN in VASP.", "check_against_measurements": {"summary": "This method failed its check, against internal photoemission from one group on 12 channels and photoemission from seven groups on silicon. Between channels, a change in the insulator's conduction edge over the channel's valence edge was 0.68 eV off (root mean square), where 0.5 was allowed and predicting no change gives 0.70. A change of insulator was 0.69 eV off for electrons, against 0.64, and 0.87 for holes, against 0.92. Without silica, both were about twice as far off as predicting no change. Against internal photoemission, the conduction edges of insulators other than silica lay 0.5 eV too low on silicon, on average, and 0.5 eV too high on germanium. Barriers for holes were 0.7 eV too high on average, and Al₂O₃'s and HfO₂'s on silicon 0.9 to 2.3 eV too high. Nine of the alloy channels weren't compared, SiGe among them. The channel's gap, which the barrier for electrons subtracts, is unchecked, as are the density, the permittivity and the bonds.", "properties": {}}, "caveats": ["By our own rule, a cell is partly crystallised if its cations' strongest Bragg peak is over half a perfect crystal's. Glassy ones have 0.15 to 0.4 of it, and some lie between.", "The hybrid's gaps of these glasses can miss those of real films by about 2 eV either way. Silica's is 9.9 eV against a measured 8.9 (Afanas'ev and Stesmans, 2000)."], "quench_ps": 14.4, "partly_crystallised": false, "density_g_cm3": 4.758, "optical_permittivity_zz": 3.936, "gap_ev": {"r2scan": 2.676, "hse06": 3.474, "dielectric_dependent_pbe0": 4.228, "dielectric_dependent_pbe0_with_vibrations": 4.186}, "cations": {"Sr": {"anions_around": 5.667, "median_bond_angstrom": 2.587}, "Y": {"anions_around": 5.778, "median_bond_angstrom": 2.289}}, "largest_force_left_ev_angstrom": 0.043, "structure_from_learned_potential": {"lattice_angstrom": [[12.015, 0.0, 0.0], [0.0, 12.015, 0.0], [0.0, 0.0, 12.015]], "sites_fractional": [["O", 0.5797, 0.4526, 0.1064], ["Sr", 0.1907, 0.1699, 0.0636], ["Y", 0.4335, 0.0645, 0.5074], ["Y", 0.0665, 0.6777, 0.8015], ["Sr", 0.4667, 0.7096, 0.9239], ["O", 0.9069, 0.7133, 0.7121], ["N", 0.7902, 0.5783, 0.1763], ["Sr", 0.481, 0.3413, 0.9545], ["Y", 0.9679, 0.424, 0.9079], ["O", 0.6845, 0.6787, 0.7236], ["Y", 0.2672, 0.4832, 0.7254], ["O", 0.9647, 0.2751, 0.4946], ["Y", 0.5413, 0.5708, 0.7063], ["Y", 0.6683, 0.0744, 0.3851], ["O", 0.3728, 0.6332, 0.7525], ["O", 0.3617, 0.2147, 0.4335], ["O", 0.0779, 0.0574, 0.6908], ["O", 0.0555, 0.1951, 0.2284], ["O", 0.5272, 0.0022, 0.2999], ["Y", 0.6982, 0.8024, 0.5739], ["O", 0.3704, 0.8412, 0.2292], ["O", 0.8895, 0.598, 0.9069], ["Y", 0.8788, 0.5412, 0.3512], ["O", 0.1189, 0.9751, 0.0435], ["O", 0.109, 0.5541, 0.1584], ["O", 0.5631, 0.5188, 0.8762], ["O", 0.3499, 0.3991, 0.0945], ["Y", 0.8169, 0.5438, 0.6988], ["O", 0.9622, 0.7035, 0.3623], ["O", 0.7151, 0.4701, 0.4011], ["O", 0.134, 0.7897, 0.2124], ["Y", 0.9388, 0.9623, 0.0596], ["Y", 0.2505, 0.8023, 0.0763], ["Y", 0.6975, 0.7293, 0.1848], ["O", 0.6624, 0.4475, 0.6397], ["O", 0.1654, 0.7714, 0.4607], ["O", 0.5401, 0.7032, 0.5278], ["O", 0.9413, 0.4103, 0.7285], ["Y", 0.4266, 0.9961, 0.1483], ["O", 0.6811, 0.2221, 0.2741], ["Y", 0.2176, 0.4957, 0.0256], ["Y", 0.6597, 0.057, 0.6766], ["O", 0.2302, 0.3382, 0.2925], ["O", 0.6674, 0.7213, 0.997], ["N", 0.8502, 0.0577, 0.3678], ["O", 0.5478, 0.6595, 0.2831], ["Y", 0.0646, 0.3804, 0.2234], ["Sr", 0.5017, 0.2943, 0.6661], ["O", 0.1316, 0.5913, 0.6359], ["Y", 0.8718, 0.185, 0.2322], ["Y", 0.1998, 0.9458, 0.591], ["Sr", 0.4326, 0.2531, 0.2325], ["O", 0.231, 0.1059, 0.877], ["O", 0.8537, 0.8384, 0.1646], ["Y", 0.9621, 0.1018, 0.5154], ["Y", 0.5065, 0.8262, 0.3729], ["O", 0.0868, 0.3565, 0.034], ["Y", 0.1893, 0.1692, 0.3524], ["O", 0.2064, 0.3546, 0.5948], ["O", 0.318, 0.5786, 0.3659], ["Y", 0.0072, 0.7156, 0.5469], ["Y", 0.0387, 0.4251, 0.5638], ["O", 0.6048, 0.173, 0.5346], ["N", 0.1238, 0.0233, 0.4454], ["O", 0.2833, 0.0675, 0.2363], ["Y", 0.7085, 0.5283, 0.9941], ["Y", 0.8769, 0.8719, 0.3479], ["O", 0.8809, 0.3686, 0.2561], ["N", 0.3423, 0.0696, 0.6661], ["Sr", 0.7689, 0.1869, 0.902], ["O", 0.8841, 0.8613, 0.5362], ["O", 0.8517, 0.115, 0.0665], ["Y", 0.416, 0.069, 0.8734], ["Sr", 0.9672, 0.6821, 0.0991], ["Y", 0.1309, 0.9448, 0.8671], ["Sr", 0.7639, 0.3134, 0.5256], ["Y", 0.1485, 0.6383, 0.3211], ["Y", 0.3183, 0.401, 0.4389], ["O", 0.356, 0.8977, 0.4698], ["O", 0.1012, 0.8331, 0.6982], ["O", 0.5943, 0.9489, 0.5313], ["Y", 0.9208, 0.9347, 0.7075], ["Y", 0.786, 0.77, 0.8576], ["O", 0.8963, 0.5543, 0.5396], ["O", 0.7033, 0.8206, 0.3655], ["Y", 0.5576, 0.5428, 0.4395], ["O", 0.4852, 0.4184, 0.3291], ["N", 0.9337, 0.8951, 0.8889], ["O", 0.3915, 0.9077, 0.9818], ["O", 0.8341, 0.1007, 0.6592], ["Sr", 0.3245, 0.6903, 0.5547], ["Y", 0.2216, 0.9009, 0.3313], ["O", 0.4252, 0.1485, 0.0438], ["O", 0.7346, 0.8977, 0.7313], ["O", 0.3398, 0.3286, 0.7946], ["Y", 0.6932, 0.4006, 0.2364], ["O", 0.7993, 0.3741, 0.9539], ["O", 0.3389, 0.6399, 0.0641], ["Y", 0.4303, 0.5401, 0.1957], ["Y", 0.2193, 0.1935, 0.7182], ["O", 0.1552, 0.7668, 0.9291], ["O", 0.14, 0.5147, 0.8609], ["O", 0.0597, 0.4882, 0.3848], ["O", 0.425, 0.4807, 0.5757], ["N", 0.5772, 0.1526, 0.814]]}, "structure_after_r2scan": {"lattice_angstrom": [[11.838, 0.026, 0.009], [0.026, 12.085, 0.04], [0.009, 0.04, 12.045]], "sites_fractional": [["O", 0.5793, 0.4532, 0.1064], ["Sr", 0.1899, 0.1709, 0.0625], ["Y", 0.4319, 0.0651, 0.5103], ["Y", 0.0709, 0.6741, 0.8013], ["Sr", 0.4654, 0.7113, 0.9217], ["O", 0.9084, 0.7127, 0.7134], ["N", 0.7917, 0.5789, 0.175], ["Sr", 0.4829, 0.3411, 0.954], ["Y", 0.9691, 0.4238, 0.9084], ["O", 0.6845, 0.6768, 0.7243], ["Y", 0.268, 0.4784, 0.7237], ["O", 0.9659, 0.2723, 0.4954], ["Y", 0.5409, 0.5695, 0.7067], ["Y", 0.6675, 0.0748, 0.3828], ["O", 0.37, 0.6319, 0.7536], ["O", 0.3619, 0.2164, 0.4366], ["O", 0.0765, 0.0534, 0.6891], ["O", 0.056, 0.1979, 0.2279], ["O", 0.5413, 0.9918, 0.2857], ["Y", 0.6983, 0.8008, 0.5722], ["O", 0.3683, 0.8445, 0.2276], ["O", 0.8919, 0.5972, 0.9063], ["Y", 0.8781, 0.5422, 0.3514], ["O", 0.1212, 0.9722, 0.0458], ["O", 0.1115, 0.5569, 0.1609], ["O", 0.5614, 0.5196, 0.8765], ["O", 0.3498, 0.4017, 0.0935], ["Y", 0.817, 0.5411, 0.701], ["O", 0.9634, 0.7016, 0.3653], ["O", 0.7127, 0.4741, 0.4033], ["O", 0.1299, 0.793, 0.2159], ["Y", 0.9376, 0.9637, 0.0619], ["Y", 0.2488, 0.8048, 0.0793], ["Y", 0.6976, 0.7292, 0.1849], ["O", 0.6628, 0.4444, 0.6427], ["O", 0.1651, 0.7749, 0.4625], ["O", 0.5379, 0.7041, 0.529], ["O", 0.9444, 0.409, 0.7291], ["Y", 0.4283, 0.9968, 0.1447], ["O", 0.6796, 0.2252, 0.2763], ["Y", 0.2184, 0.5001, 0.0249], ["Y", 0.6584, 0.0549, 0.6758], ["O", 0.2329, 0.3391, 0.2918], ["O", 0.6676, 0.7208, 0.9967], ["N", 0.8505, 0.0562, 0.364], ["O", 0.5464, 0.6599, 0.2818], ["Y", 0.066, 0.3827, 0.2235], ["Sr", 0.5024, 0.2939, 0.6655], ["O", 0.1336, 0.5885, 0.6337], ["Y", 0.8705, 0.1874, 0.2308], ["Y", 0.2002, 0.9436, 0.5913], ["Sr", 0.43, 0.2558, 0.2307], ["O", 0.2232, 0.1071, 0.8753], ["O", 0.8531, 0.8388, 0.1657], ["Y", 0.9606, 0.0989, 0.5136], ["Y", 0.5077, 0.8271, 0.3705], ["O", 0.0878, 0.3603, 0.0362], ["Y", 0.1893, 0.1711, 0.3531], ["O", 0.2063, 0.3525, 0.5948], ["O", 0.321, 0.5804, 0.369], ["Y", 0.0069, 0.7133, 0.5488], ["Y", 0.0374, 0.4233, 0.5633], ["O", 0.6039, 0.1716, 0.5346], ["N", 0.1264, 0.0263, 0.447], ["O", 0.288, 0.071, 0.2394], ["Y", 0.709, 0.5295, 0.9955], ["Y", 0.879, 0.8697, 0.3482], ["O", 0.8801, 0.3698, 0.2603], ["N", 0.3419, 0.066, 0.6686], ["Sr", 0.7735, 0.188, 0.8962], ["O", 0.8885, 0.8624, 0.5367], ["O", 0.8546, 0.1186, 0.0647], ["Y", 0.4128, 0.0727, 0.8713], ["Sr", 0.9692, 0.685, 0.0956], ["Y", 0.1311, 0.9409, 0.8696], ["Sr", 0.7617, 0.3137, 0.5217], ["Y", 0.1485, 0.6407, 0.3228], ["Y", 0.3162, 0.4012, 0.4391], ["O", 0.3575, 0.9002, 0.468], ["O", 0.107, 0.8301, 0.7033], ["O", 0.5947, 0.9485, 0.526], ["Y", 0.9209, 0.9347, 0.7078], ["Y", 0.7862, 0.7692, 0.8563], ["O", 0.8948, 0.5532, 0.5411], ["O", 0.7077, 0.8101, 0.3699], ["Y", 0.5521, 0.5465, 0.4383], ["O", 0.4862, 0.4187, 0.3286], ["N", 0.9318, 0.899, 0.8911], ["O", 0.3866, 0.9103, 0.9785], ["O", 0.8336, 0.0993, 0.6598], ["Sr", 0.3234, 0.6905, 0.5573], ["Y", 0.2208, 0.904, 0.3322], ["O", 0.4196, 0.1501, 0.0418], ["O", 0.7322, 0.895, 0.729], ["O", 0.3404, 0.3235, 0.7937], ["Y", 0.6903, 0.4037, 0.2397], ["O", 0.797, 0.3759, 0.9482], ["O", 0.3404, 0.6427, 0.0652], ["Y", 0.4292, 0.5407, 0.1951], ["Y", 0.2146, 0.1903, 0.7154], ["O", 0.1482, 0.7603, 0.9369], ["O", 0.1419, 0.5117, 0.8597], ["O", 0.0629, 0.4883, 0.3864], ["O", 0.422, 0.481, 0.578], ["N", 0.5778, 0.1524, 0.8123]]}, "run_times": ["r²SCAN and HSE06 on the channel's crystal in our DFT code (8 atoms): 227 s on 16 vCPUs (AMD EPYC).", "melt, quench and vibrations of the glass with PET-MAD, 6 runs (105 atoms): 1,587 to 2,153 s each on 4 vCPUs (AMD EPYC).", "r²SCAN relaxation of the glass in our DFT code, 6 runs (105 atoms): 114 to 481 s each on 16 vCPUs (AMD EPYC, Intel Xeon).", "levels of the glass in our DFT code, once with HSE06 and twice with dielectric-dependent PBE0, 6 runs (105 atoms): 226 to 676 s each on 16 vCPUs (AMD EPYC, Intel Xeon).", "melt and quench of the insulator on the channel with PET-MAD, 10 runs (220 atoms): 1,095 to 3,314 s each on 16 vCPUs (AMD EPYC).", "r²SCAN relaxation of the stack in our DFT code, 10 runs (220 atoms): 215 to 491 s each on 16 vCPUs (AMD EPYC, Intel Xeon)."]}